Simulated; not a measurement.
{"formula": "SnSe", "space_group": "Fm-3m", "property": "surface energy and work function", "of": {"face": "(1 0 0)", "termination": "SnSe, with SnSe at 2.99 Å beneath it as cut"}, "method": {"name": "r²SCAN+rVV10 on a slab", "program": "dft", "known_error": "In our r²SCAN tests, work functions were 0.2 eV too low on average and up to 0.7 (37 faces of 16 crystals), and five elements' mean surface energies within 21% of measurement; compounds' are untested."}, "notes": ["The surface stress is rough: in our test on one face of a metal, it went from 0.8 to 1.9 N/m with the mesh and the thickness.", "The cut breaks 11.2 Sn–Se (2.99 Å) bonds per nm², for the two new faces together.", "The slab is bare and stoichiometric. A learned potential (PET-OMat) chose its cut and starting positions, from which r²SCAN+rVV10 relaxed it. A reconstruction may have been missed, and no other thickness was tried.", "The values leave out spin–orbit coupling.", "The remaining notes are on the crystal's structure and ground state.", "A real form can lie above another if it is made at high pressure or temperature. DFT can also misrank two forms, as r²SCAN puts rutile above anatase, and hcp Co above bcc.", "The ground state's two gaps alone don't show whether spin–orbit coupling has inverted the bands."], "caution": "Some of these results are doubtful; see the notes after them.", "values": {"surface_energy_J_per_m2": 0.33, "work_function_eV": 3.91, "tensile_surface_stress_averaged_over_directions_N_per_m": 0.1, "outer_atoms_move_out_from_slab_middle_A": {"Sn": -0.1, "Se": -0.11}}, "measured": ["Measured on SnSe (Pnma): work function 4.8 eV ((100) face, XPS secondary-electron cut-off)."], "structure": {"cell": {"a": 5.982}, "sites": [["Sn", "4a", 0, 0, 0], ["Se", "4b", 0.5, 0.5, 0.5]], "relaxed_in": "r²SCAN+rVV10", "starting_structure": "a calculated one from the Materials Project", "slab": {"atoms": 10, "thickness_A": 15.0, "surface_cell": {"a": 4.23, "b": 4.23, "gamma": 90.0}}}, "ground_state": {"method": "r²SCAN+rVV10", "program": "dft", "energy_above_hull_meV_per_atom": 40, "magnetic_order": "none"}, "notes_on_the_results": {"notes": ["The slab has a gap of 0.20 eV, at whose middle the Fermi level is taken.", "The atoms of so soft a crystal can stay where the learned potential left them, with forces under the limit, so the outer atoms' moves are unsure.", "The remaining notes are on the crystal's structure and ground state.", "The crystal lies 40 meV per atom above another structure of this formula, one from the Materials Project in space group Pnma.", "The ground state's bands, in r²SCAN+rVV10, touch or overlap only slightly, and that functional can close a real gap."]}, "run_times": {"this_property": ["The learned potential PET-OMat, first guess at the structure, which DFT may not use (2 atoms): 6 s on 4 vCPUs (AMD EPYC).", "The learned potential PET-OMat, screening and relaxations of candidate slabs, 3 runs (at most 128 atoms): from 22 s (1 face) to 67 s (7 faces) on 16 vCPUs (AMD EPYC), summing to 2.0 min.", "r²SCAN+rVV10 relaxation in a fixed cell, 4 runs (cell with vacuum): from 8 s (10 atoms, 81 k-points, 4 steps) to 61 s (14 atoms, 63 k-points, 12 steps) on 16 vCPUs (AMD EPYC), summing to 2.2 min.", "r²SCAN+rVV10 single point, 5 runs: from 21 s (10 atoms, 169 k-points, cell with vacuum) to 61 s (4 atoms, 1,976 k-points) on 4 vCPUs (AMD EPYC), summing to 3.4 min.", "r²SCAN+rVV10 single point, 3 runs (cell with vacuum): from 30 s (14 atoms, 130 k-points) to 39 s (20 atoms, 104 k-points) on 16 vCPUs (AMD EPYC), summing to 1.8 min.", "r²SCAN+rVV10 single point with band energies, 2 runs (cell with vacuum): 9 s (10 atoms, 169 k-points, bands at 23 k-points) and 55 s (28 atoms, 70 k-points, bands at 22 k-points) on 16 vCPUs (AMD EPYC).", "Together these used 2.1 vCPU-hours.", "These runs were for 4 cuts of its faces together."]}}